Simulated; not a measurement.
{"formula": "SrNi3Pd4O12", "space_group": "Im-3", "property": "orbital make-up of the electronic states", "method": {"name": "r²SCAN+U (U = 2.4 eV on Ni), with Löwdin's projections of the states", "program": "our DFT code", "known_error": "In our tests on eleven compounds of Cr to Ni, VASP's U, which acts on other orbitals than our DFT code's, gave the d states 1 to 9 points more of the valence edge, in one made the lowest empty state another band's, and moved the d states' centre up by up to 0.4 eV and the anion's p down by up to 0.6 in the five where those were compared, while another choice of orbitals often changes a share by 10 to 60% of itself."}, "notes": ["Our DFT code projects the states on free atoms' orbitals, made orthogonal by Löwdin's method, and our own script averages over energy, so counts and shares are approximate.", "A shell's centre is the mean energy of the middle 80% of its filled states, over all its element's atoms, and its marks are the means around their 10% and 90% points. Its count includes its share of the bonds, so a formally empty shell has one too.", "What a shell has below the lowest energy that is counted, as in the 2s bands of N, O and F, is left out, so its count can be short.", "Energies are from the Fermi level, and states are counted down to −12 eV. A shell may have gaps between its marks, so its centre is a mean and needn't be a level. Weight in a distant band can pull a mark far out, and the centre too.", "The U lowers the filled states of the shell that it acts on and raises the empty ones, so these figures depend on its size.", "Densities of states are of both spins, and are converged to about 5%, except beside narrow peaks and in dips. Those at the Fermi level are averaged over about 0.1 eV, so beside a steep edge they take in its tail.", "The rest of the states lies in shells that aren't named, such as most elements' outer s, or in no orbital, as between the atoms. Most metals' empty p shells aren't projected on, so their neighbours' counts and shares take in part of that weight.", "The empty d shell of Sr is projected on for the shares, and not for the counts.", "The d shell of Sr is wide enough to take in part of the neighbours' states, so its weight at the Fermi level can be too high.", "The remaining notes are on the crystal's structure and ground state.", "r²SCAN+U can choose the wrong magnetic order, or give one to a crystal that really has none."], "caution": "The crystal's structure or ground state is in some doubt; see the notes after the results.", "values": {"filled_shells": {"Ni 3d": {"electrons_per_atom": 8.1, "centre_eV": -3.72, "lower_mark_eV": -6.1, "upper_mark_eV": -1.7}, "Pd 4d": {"electrons_per_atom": 7.9, "centre_eV": -4.28, "lower_mark_eV": -7.0, "upper_mark_eV": -1.1}, "O 2p": {"electrons_per_atom": 5.0, "centre_eV": -3.63, "lower_mark_eV": -6.7, "upper_mark_eV": -0.9}}, "states_at_the_fermi_level_per_eV_per_atom": 0.29, "mean_states_per_eV_per_atom_in_ranges_from_the_fermi_level": {"−1.5 to 0 eV": 0.65, "−0.3 to 0 eV": 0.28, "0 to 0.3 eV": 0.17, "0 to 1.5 eV": 0.24}, "shares_at_the_fermi_level_percent": {"O 2p": 54, "Pd 4d": 20, "Ni 3d": 18, "the rest": 7}, "states_at_the_fermi_level_per_eV_per_atom_of_its_element": {"Sr 4d": 0.023, "Ni 3d": 0.35, "Pd 4d": 0.29, "O 2p": 0.26}}, "structure": {"cell": {"a": 7.52}, "sites": [["Sr", "2a", 0, 0, 0], ["Ni", "6b", 0, 0.5, 0.5], ["Pd", "8c", 0.25, 0.25, 0.25], ["O", "24g", 0, 0.1783, 0.3123]], "relaxed_in": "r²SCAN+U (U = 2.4 eV on Ni)", "starting_structure": "a calculated one from the Open Quantum Materials Database"}, "ground_state": {"method": "r²SCAN+U", "program": "our DFT code", "energy_above_hull_meV_per_atom": 96, "magnetic_order": "ferromagnetic", "kind_of_order_is_decided_in_this_method": false}, "notes_on_the_results": {"notes": ["Within 1.5 eV of the Fermi level the density of states, per eV and atom and averaged over about 0.1 eV, is highest (0.99) at −0.80 eV. Within 1.5 eV of the Fermi level it is lowest (0.14) at +0.15 eV.", "The remaining notes are on the crystal's structure and ground state.", "The magnetic order is undecided, since the lowest states are too close to rank with confidence.", "The electrons with a U may settle in several states, and this is the lowest that a search found in this cell.", "The crystal comes out as a metal with its U, which suits insulators: a U favours moments, and an order of charges or orbitals that would open a gap can be missed."]}, "run_times": {"this_property": ["Our DFT code, r²SCAN+U single point with density of states, 2 runs (20 atoms, 7×7×7 k-mesh, 13×13×13 k-mesh for the density of states, spin-polarised): 50 to 60 s each on 16 vCPUs (AMD EPYC).", "Of these, the runs added for the analysis of the shells (methods run: r²SCAN+U) used 13 vCPU-minutes.", "Of these, the runs added for the analysis of the Fermi level (methods run: r²SCAN+U) used 16 vCPU-minutes.", "A calculation may also rest on runs that weren't added for it."]}}